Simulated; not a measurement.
{"material": "amorphous SiO₂/largely crystalline HfO₂ with an oxide layer of 75% Ag and 25% Be", "family": "dipole layers between amorphous silica and largely crystalline hafnia", "design": {"dopant": "Be", "codopant": "Ag", "share": 75}, "added_cations_1e14_per_cm2": {"Ag": 5.44, "Be": 1.81}, "method": "Learned potentials made this structure. NEP89 quenched the two films, and PET-MAD relaxed them, and then, with every mass set to 25 u, melted the middle of the stack at 5000 K, held it at 3200 K for 4.5 ps, cooled it to 1400 K in 9 ps and then to 100 K, and relaxed it. r²SCAN at 500 eV (PAW, Γ point, dipole correction) then relaxed it for up to 12 steps, towards 0.12 eV/Å. Atoms tagged 0 stayed where the potentials put them, and those tagged 2 moved as one body. The undoped stacks' and crystalline oxides' values were calculated beforehand in the DFT code, with the same PAW files. A threshold shift is the vacuum step of a blank, which is the same stack with a layer of HfO₂, less this stack's.", "check_against_measurements": "This method missed its check: for six elements, differences between mean shifts were 0.32 V off, where 0.25 was allowed and predicting no change gives 0.44. That supports a large change's direction, and not its size. The other quantities are unchecked. No measured shift was compared for Ag. No measured shift was compared for Be.", "limits": "There is no silicon channel, gate metal or fixed charge, and the layer was put at the interface by hand. The potentials have no explicit long-range electrostatics. PET-MAD's energies favour large dipoles more than r²SCAN's do, so it probably exaggerates differences between layers. The slab's free faces can set its gap. The melt's height is fixed by an assumed volume for each oxide, which the added thickness mostly repeats.", "note": "This is one small glass. Its step scatters from glass to glass by 0.6 to 1.2 V, depending on the layer, so only the mean of many is a prediction. A state's shares are as the DFT code divides it among the atoms, and another division would give other shares.", "zero_of_the_shifts": "The blank only adds HfO₂ to HfO₂, which should shift nothing, yet its vacuum step lies 0.26 ± 0.05 V from that of the stack with no layer, for an unknown cause. So the zero of these shifts is unsure by about that much, and those from the blank were mostly more negative than the measured ones.", "threshold_shift_of_all_cells_V": {"mean": -0.872, "standard_error": 0.078, "cells": 122, "mean_from_the_stack_with_no_layer": -0.612}, "r2SCAN": {"vacuum_step_hafnia_less_silica_eV": -1.37, "slab_gap_eV": 2.714, "highest_filled_state_shares": {"O": 0.42, "Si": 0.0, "Hf": 0.02, "Be": 0.0, "Ag": 0.55}, "lowest_empty_state_shares": {"O": 0.45, "Si": 0.03, "Hf": 0.06, "Be": 0.01, "Ag": 0.45}, "threshold_shift_V": 0.199, "largest_force_left_eV_per_angstrom": 0.102, "dopants": {"Ag": {"effective_coordination_number": 3.32, "oxygen_bond_angstrom": 2.332, "share_of_its_oxygens_on_Si": 0.44, "share_of_its_oxygens_on_Hf": 0.67}, "Be": {"effective_coordination_number": 2.97, "oxygen_bond_angstrom": 1.541, "share_of_its_oxygens_on_Si": 0.67, "share_of_its_oxygens_on_Hf": 0.33}}, "Si_O_Si_bridges": 44, "oxygens_on_one_Si": 8, "O_O_bonds": 0}, "structure_from_the_learned_potentials": {"cell_angstrom": [10.5, 10.5, 28.0], "elements": "O O O O O Si Si O O O O O O O Si O O Si O O O Si Si Si Si O O Si O O O Si O Si O O O O O O O Si O O O Si O Si O O Si Si O O Si O Si O O Si Si O O O Si O Si O O Si O Si Hf Hf Hf Hf Hf O O O O Hf O O Hf O Hf Hf Hf O O O O Hf O Hf O O O O O O O O O O O O O O O Hf Hf O Hf O Hf O O O Hf O Hf O O O O Hf O Hf O Hf Hf Hf O O O O O O O O O Hf Be Ag O Ag O O Be O Ag Ag Ag O Ag", "tags": "1110111100111110000111101000101100000110110110000100000100101100011000012121212121222121221112221112222122112112122122121111221111112122122122111111111111111", "positions_angstrom": [[2.548, 7.137, 12.4], [2.624, 9.04, 10.594], [2.026, 4.525, 9.916], [6.349, 4.383, 5.607], [7.007, 8.922, 9.227], [3.654, 5.919, 12.499], [1.8, 3.726, 11.319], [4.873, 6.168, 11.407], [3.03, 7.819, 5.959], [0.044, 4.913, 8.337], [10.336, 0.15, 10.003], [9.482, 3.141, 14.102], [6.714, 2.727, 9.654], [7.2, 4.885, 11.066], [2.131, 8.684, 12.074], [4.617, 9.996, 6.128], [5.6, 1.878, 5.613], [1.66, 4.864, 8.394], [2.139, 3.711, 7.361], [2.817, 4.531, 12.302], [7.294, 7.452, 11.359], [7.759, 3.444, 10.587], [2.529, 9.543, 9.044], [7.954, 4.515, 5.871], [6.35, 6.223, 10.742], [3.749, 8.804, 8.308], [10.024, 2.492, 7.293], [2.183, 3.877, 5.74], [9.138, 3.354, 9.748], [4.959, 3.397, 7.686], [4.62, 0.527, 14.321], [9.699, 2.685, 12.579], [3.728, 3.622, 5.31], [8.817, 10.15, 6.007], [9.662, 0.844, 5.276], [1.021, 2.878, 5.145], [1.15, 9.013, 8.306], [4.746, 8.374, 14.543], [6.328, 6.449, 9.138], [2.187, 6.271, 7.798], [0.273, 3.732, 11.922], [3.724, 9.637, 14.562], [5.723, 0.973, 8.086], [9.437, 8.329, 9.66], [2.564, 0.615, 8.945], [6.803, 7.678, 8.158], [1.872, 5.429, 5.332], [10.202, 9.527, 8.79], [5.679, 7.827, 6.989], [2.769, 9.764, 15.86], [5.149, 3.364, 6.059], [10.038, 2.383, 5.665], [9.385, 9.998, 7.508], [8.171, 4.303, 7.486], [5.798, 0.552, 6.504], [4.299, 2.248, 10.028], [9.48, 3.697, 8.235], [8.848, 3.365, 5.125], [0.53, 9.095, 12.136], [4.233, 8.568, 6.794], [8.04, 8.613, 10.462], [8.197, 2.691, 11.944], [7.244, 10.468, 6.124], [8.555, 5.945, 5.354], [9.135, 7.288, 6.074], [2.126, 2.163, 11.188], [5.37, 2.341, 8.863], [8.223, 7.359, 7.433], [0.26, 7.228, 6.252], [1.817, 6.752, 6.287], [8.934, 8.699, 5.272], [10.054, 10.279, 11.572], [1.046, 1.379, 22.439], [5.17, 4.989, 18.678], [3.641, 3.129, 21.354], [0.032, 8.349, 18.765], [8.889, 6.629, 21.331], [3.822, 3.133, 19.194], [2.524, 4.877, 21.058], [1.333, 4.704, 16.972], [7.769, 4.88, 21.046], [2.682, 3.233, 17.468], [5.012, 3.133, 22.827], [7.454, 10.123, 22.864], [6.306, 1.377, 22.45], [9.188, 10.18, 19.15], [3.642, 6.63, 21.351], [7.814, 3.29, 17.48], [8.887, 10.128, 21.33], [2.198, 3.126, 22.875], [4.008, 4.733, 17.028], [1.073, 6.69, 18.716], [1.567, 1.523, 16.965], [6.306, 4.878, 22.447], [10.256, 3.128, 22.806], [1.05, 4.876, 22.441], [9.148, 3.084, 19.146], [10.178, 1.096, 12.528], [4.311, 1.82, 16.945], [5.051, 1.385, 20.869], [5.051, 8.379, 20.867], [7.455, 6.629, 22.862], [2.197, 6.629, 22.868], [4.279, 10.132, 19.123], [7.77, 8.378, 21.043], [10.298, 1.382, 20.849], [6.852, 8.688, 17.801], [6.36, 3.227, 18.847], [10.299, 8.383, 20.851], [7.2, 6.892, 15.389], [1.184, 3.14, 18.938], [6.308, 8.376, 22.446], [7.812, 6.734, 17.564], [7.454, 3.13, 22.864], [1.05, 8.38, 22.438], [6.552, 5.121, 17.084], [3.639, 10.132, 21.35], [5.01, 10.132, 22.822], [9.343, 8.317, 17.107], [2.196, 10.129, 22.871], [5.092, 8.213, 18.774], [9.105, 6.666, 19.2], [5.109, 1.494, 18.787], [2.82, 9.625, 13.19], [10.257, 6.63, 22.805], [5.01, 6.63, 22.827], [9.059, 4.938, 17.277], [8.197, 10.052, 17.212], [1.144, 9.974, 18.207], [5.217, 6.592, 15.486], [4.47, 7.574, 16.997], [0.065, 4.912, 18.687], [8.887, 3.13, 21.331], [0.063, 1.414, 18.657], [2.523, 1.381, 21.056], [10.298, 4.877, 20.853], [6.667, 0.926, 17.658], [2.525, 8.382, 21.058], [5.049, 4.883, 20.868], [3.902, 6.593, 19.308], [10.254, 10.134, 22.804], [7.77, 1.378, 21.052], [7.391, 10.362, 15.386], [5.933, 1.229, 15.704], [2.907, 1.656, 9.947], [7.279, 8.684, 13.793], [6.98, 2.841, 15.642], [0.077, 1.355, 15.184], [9.214, 1.472, 17.13], [6.422, 6.604, 19.048], [2.011, 10.496, 16.971], [8.479, 9.718, 11.608], [4.02, 1.533, 12.402], [2.423, 6.801, 16.954], [7.917, 4.842, 14.614], [4.343, 5.726, 13.939], [0.355, 4.208, 15.241]]}, "structure_after_r2SCAN": {"cell_angstrom": [10.5, 10.5, 28.0], "elements": "O O O O O Si Si O O O O O O O Si O O Si O O O Si Si Si Si O O Si O O O Si O Si O O O O O O O Si O O O Si O Si O O Si Si O O Si O Si O O Si Si O O O Si O Si O O Si O Si Hf Hf Hf Hf Hf O O O O Hf O O Hf O Hf Hf Hf O O O O Hf O Hf O O O O O O O O O O O O O O O Hf Hf O Hf O Hf O O O Hf O Hf O O O O Hf O Hf O Hf Hf Hf O O O O O O O O O Hf Be Ag O Ag O O Be O Ag Ag Ag O Ag", "tags": "1110111100111110000111101000101100000110110110000100000100101100011000012121212121222121221112221112222122112112122122121111221111112122122122111111111111111", "positions_angstrom": [[2.599, 7.251, 12.461], [2.651, 9.056, 10.576], [2.087, 4.531, 9.893], [6.349, 4.383, 5.607], [7.021, 8.929, 9.218], [3.687, 6.014, 12.498], [1.849, 3.774, 11.315], [4.86, 6.228, 11.353], [3.03, 7.819, 5.959], [0.044, 4.913, 8.337], [10.351, 0.163, 9.981], [9.698, 3.241, 14.072], [6.713, 2.695, 9.694], [7.168, 4.89, 11.045], [2.211, 8.794, 12.088], [4.617, 9.996, 6.128], [5.6, 1.878, 5.613], [1.66, 4.864, 8.394], [2.139, 3.711, 7.361], [2.817, 4.637, 12.305], [7.324, 7.445, 11.317], [7.758, 3.454, 10.6], [2.528, 9.558, 9.036], [7.954, 4.515, 5.871], [6.348, 6.243, 10.718], [3.749, 8.804, 8.308], [10.024, 2.492, 7.293], [2.183, 3.877, 5.74], [9.121, 3.345, 9.74], [4.959, 3.397, 7.686], [4.944, 0.659, 14.153], [9.764, 2.758, 12.548], [3.728, 3.622, 5.31], [8.817, 10.15, 6.007], [9.662, 0.844, 5.276], [1.021, 2.878, 5.145], [1.15, 9.013, 8.306], [4.945, 8.472, 14.311], [6.32, 6.448, 9.114], [2.187, 6.271, 7.798], [0.292, 3.798, 11.819], [4.008, 9.788, 14.397], [5.723, 0.973, 8.086], [9.457, 8.323, 9.654], [2.547, 0.634, 8.954], [6.803, 7.678, 8.158], [1.872, 5.429, 5.332], [10.202, 9.527, 8.79], [5.679, 7.827, 6.989], [3.124, 9.984, 15.745], [5.149, 3.364, 6.059], [10.038, 2.383, 5.665], [9.385, 9.998, 7.508], [8.171, 4.303, 7.486], [5.798, 0.552, 6.504], [4.299, 2.245, 10.017], [9.48, 3.697, 8.235], [8.848, 3.365, 5.125], [0.606, 9.197, 12.168], [4.233, 8.568, 6.794], [8.063, 8.619, 10.452], [8.23, 2.772, 11.987], [7.244, 10.468, 6.124], [8.555, 5.945, 5.354], [9.135, 7.288, 6.074], [2.179, 2.209, 11.23], [5.384, 2.344, 8.862], [8.223, 7.359, 7.433], [0.26, 7.228, 6.252], [1.817, 6.752, 6.287], [8.934, 8.699, 5.272], [10.093, 10.324, 11.558], [1.498, 1.73, 22.202], [5.608, 5.32, 18.487], [4.093, 3.48, 21.117], [0.434, 8.698, 18.528], [9.341, 6.98, 21.094], [4.236, 3.514, 18.94], [2.976, 5.228, 20.822], [1.754, 5.052, 16.681], [8.221, 5.231, 20.809], [3.095, 3.602, 17.202], [5.463, 3.484, 22.59], [7.906, 10.474, 22.627], [6.758, 1.728, 22.213], [9.602, 10.519, 18.915], [4.093, 6.982, 21.114], [8.224, 3.614, 17.254], [9.339, 10.48, 21.093], [2.65, 3.477, 22.638], [4.472, 5.129, 16.755], [1.501, 7.05, 18.455], [1.999, 1.852, 16.758], [6.758, 5.23, 22.21], [10.708, 3.479, 22.569], [1.502, 5.227, 22.204], [9.582, 3.445, 18.912], [10.21, 1.165, 12.478], [4.689, 2.173, 16.704], [5.503, 1.736, 20.632], [5.503, 8.73, 20.63], [7.907, 6.98, 22.625], [2.648, 6.98, 22.631], [4.686, 10.472, 18.898], [8.222, 8.729, 20.806], [10.75, 1.733, 20.612], [7.285, 9.014, 17.579], [6.782, 3.514, 18.637], [10.751, 8.734, 20.614], [7.46, 7.084, 15.195], [1.613, 3.509, 18.672], [6.759, 8.727, 22.209], [8.214, 7.07, 17.322], [7.906, 3.481, 22.627], [1.502, 8.731, 22.202], [7.001, 5.393, 16.946], [4.091, 10.483, 21.113], [5.462, 10.483, 22.585], [9.759, 8.663, 16.855], [2.647, 10.48, 22.634], [5.522, 8.555, 18.537], [9.535, 7.009, 18.954], [5.501, 1.839, 18.544], [2.969, 9.791, 13.113], [10.709, 6.981, 22.568], [5.462, 6.981, 22.59], [9.492, 5.271, 17.02], [8.606, 10.392, 16.974], [1.567, 10.335, 18.054], [5.472, 6.669, 15.374], [4.925, 7.892, 16.78], [0.49, 5.273, 18.424], [9.339, 3.481, 21.094], [0.482, 1.772, 18.422], [2.975, 1.732, 20.819], [10.75, 5.228, 20.616], [7.02, 1.196, 17.419], [2.977, 8.734, 20.821], [5.501, 5.234, 20.631], [4.338, 6.93, 19.071], [10.706, 10.486, 22.567], [8.222, 1.729, 20.816], [7.806, 10.716, 15.16], [6.294, 1.512, 15.473], [2.89, 1.673, 9.962], [7.365, 8.936, 13.755], [7.274, 3.154, 15.461], [0.623, 1.534, 14.928], [9.624, 1.808, 16.91], [6.853, 6.944, 18.829], [2.433, 10.818, 16.821], [8.522, 9.737, 11.582], [4.366, 1.64, 12.232], [2.774, 7.285, 16.643], [8.29, 5.117, 14.404], [4.446, 5.816, 13.895], [0.651, 4.396, 15.048]]}, "run_times": ["melt and quench of 2 cells with the learned potential PET-MAD, 64 runs (157 atoms): 2,013 to 5,368 s each on 4 vCPUs (AMD EPYC, Intel Xeon).", "r²SCAN relaxation, 124 runs (157 atoms): 107 to 749 s each on 16 vCPUs (AMD EPYC, Intel Xeon).", "HSE06 single point, 4 runs (157 atoms): 592 to 692 s each on 16 vCPUs (AMD EPYC)."]}